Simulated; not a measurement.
{"formula": "EuBi2O4At", "space_group": "P4/mmm", "property": "band gap", "method": {"name": "HSE06, without phonons or spin–orbit coupling", "program": "dft", "known_error": "We have no test on trivalent europium, whose empty 4f level may set the gap, and in our tests on three chalcogenides of divalent europium, whose gaps start from 4f levels, HSE06 was 1 to 1.5 eV narrower than the measured gap."}, "notes": ["Whether the gap is direct is judged in the zone of the magnetic cell, which is twice as large as the crystal's primitive cell and folds its bands.", "Spin–orbit coupling, which is left out, may narrow or close this gap.", "In our tests on 266 insulators with bismuth, it took 0.45 eV off the gap in the median, and up to 1.7.", "HSE06 with spin–orbit coupling isn't set up here for magnets.", "The remaining notes are on the crystal's structure and ground state.", "Nearly all the compounds of At from which the hull is built are copies of like elements' compounds, so a missing competing phase is likelier than usual.", "r²SCAN can choose the wrong magnetic order in a metal."], "caution": "The crystal's structure or ground state is in some doubt; see the notes after the results.", "values": {"band_gap_eV": 1.15, "gap_type": "indirect", "least_direct_gap_eV": 1.51, "band_gap_with_spin_orbit_eV": null}, "structure": {"cell": {"a": 3.957, "c": 9.921}, "sites": [["Eu", "1a", 0, 0, 0], ["Bi", "2h", 0.5, 0.5, 0.2505], ["O", "4i", 0, 0.5, 0.1434], ["At", "1b", 0, 0, 0.5]], "relaxed_in": "r²SCAN", "starting_structure": "a guess, made by putting other elements into another crystal's structure, with its cell estimated from like compounds, by learned potentials and a fit to DFT's volumes"}, "ground_state": {"method": "r²SCAN", "program": "dft", "energy_above_hull_meV_per_atom": 0, "band_gap_eV": 0.0, "band_gap_with_spin_orbit_eV": 0.0, "magnetic_order": "antiferromagnetic", "kind_of_order_is_decided_in_this_method": false}, "notes_on_the_results": {"notes": ["The structure was relaxed as a metal's, since r²SCAN leaves it no gap.", "The remaining notes are on the crystal's structure and ground state.", "r²SCAN can make the volume of a compound of divalent Eu 5% too small. It also binds trivalent Eu too weakly, by about 0.6 eV for each Eu atom beyond its usual error, in our test against measurement. Spin–orbit coupling, left out unless a result names it, is strong in At. In our r²SCAN tests it raised four astatides' formation energies by 0.2 eV per At atom, lowered KAtF₄'s by as much, and narrowed the astatides' gaps by up to 0.9 eV.", "Its Eu has a moment of about 6 μB, which marks it as trivalent, or nearly so. The real trivalent ion has no moment in its ground state, since its orbital moment, which is left out here, cancels its spin. r²SCAN also puts its one empty majority-spin 4f level at or just above the Fermi level, which closes any real gap or makes it far too narrow.", "The magnetic order is undecided, since the lowest states are too close to rank with confidence.", "r²SCAN puts europium's filled 4f states too high, which often closes a gap. In that functional the crystal's electrons nearly fill whole bands, so the real one may well be a semiconductor.", "Spin–orbit coupling takes the ground state's density of states at the Fermi level from 0.20 to 0.25 per eV per atom."]}, "run_times": {"this_property": ["HSE06 single point with band energies (16 atoms, 75 k-points, bands at 8 k-points, spin-polarised): 2.1 min on 16 vCPUs (Intel Xeon)."]}}